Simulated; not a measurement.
{"formula": "AlHTe", "space_group": "P1", "property": "Bader charges", "method": {"name": "r²SCAN+rVV10, with Bader's analysis of the density", "program": "our DFT code", "known_error": "In our tests on over 100 crystals, our DFT code's and VASP's mean charges of an element differed by 0.01 e in the median, and by about 0.3 e at most, in perchlorates, where our DFT code's match a calculation with all the electrons."}, "notes": ["A Bader charge is not an oxidation state: in a salt it's usually smaller, and in an alloy it also counts how the atoms share the space.", "Our own script averages the atoms' charges, and gives any maximum of the density on a bond between two like atoms of a non-metal or metalloid to those atoms.", "The values leave out spin–orbit coupling.", "The remaining notes are on the crystal's structure and ground state.", "The gap in r²SCAN+rVV10 is typically 20 to 30% too narrow, by our tests.", "With spin–orbit coupling a gap in r²SCAN+rVV10 is usually too narrow, so it needn't be nearer the real one than the gap without."], "caution": "Some of these results are doubtful; see the notes after them.", "values": {"mean_charges_e": {"Al": null, "H": -0.01, "Te": -1.33}, "mean_basin_volumes_Å3": {"Al": 11.6, "H": 10.1, "Te": 49.4}, "electrons_outside_the_atoms_per_formula_unit": null}, "structure": {"cell": {"a": 4.078, "b": 4.078, "c": 10.909, "alpha": 90.22, "beta": 89.99, "gamma": 120}, "sites": [["Al", "1a", 0, 0, 0], ["Al", "1a", 0.0013, 0.0028, 0.2349], ["H", "1a", 0.0371, 0.0873, 0.6271], ["H", "1a", 0.9454, 0.8854, 0.6073], ["Te", "1a", 0.6661, 0.332, 0.8839], ["Te", "1a", 0.6687, 0.3376, 0.3511]], "relaxed_in": "r²SCAN+rVV10", "starting_structure": "a calculated one from the Open Quantum Materials Database"}, "ground_state": {"method": "r²SCAN+rVV10", "program": "our DFT code", "energy_above_hull_meV_per_atom": 48, "magnetic_order": "none"}, "notes_on_the_results": {"notes": ["The density has maxima away from the nuclei, whose 0.35 electrons per formula unit belong to no atom.", "Some are so faint that a small change of the density could remove them. Al has +1.69 e with them and about +1.34 without, so its charge is not settled.", "The basins leave out 9% of the cell, where the density is under 0.001 electrons per bohr³ or belongs to no atom.", "The remaining notes are on the crystal's structure and ground state.", "The crystal's structure is within 0.1 Å of space group Cm."]}, "run_times": {"this_property": ["Our DFT code, r²SCAN+rVV10 single point with Bader charges (6 atoms, 270 k-points): 11 s on 16 vCPUs (Intel Xeon)."]}}